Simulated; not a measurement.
{"formula": "Ca2TiRh5B2", "space_group": "P4/mbm", "property": "optical response and colour of a metal", "method": {"name": "r²SCAN", "program": "dft", "known_error": "In our tests on 21 metals, its reflectance near 633 nm missed the measured one by 4 percentage points in the median, but by 19 to 28 in copper, TiN and AuAl₂, and in an earlier test by 38 in VN."}, "notes": ["The spectrum is that of independent particles, without local fields or spin–orbit coupling. The free electrons' damping isn't calculated, but taken as 0.1 eV. The transitions between bands are smeared by 0.1 eV, and their lifetimes, which would smooth peaks and dips, are left out.", "A reflectance is a flat surface's at normal incidence, and the colour is that of its mirror reflection in daylight. They and ε are means over polarisations. The film is free-standing and has that mean ε, and the sunlight is AM1.5G. The sphere is far smaller than the wavelength, and a value for a range is a mean over photon energy. The dip is the lowest clear local minimum from 390 to 750 nm, and its place is only rough.", "The lowest plasmon is taken as the first energy at which ε₁ rises through zero with an ε₂ under 2, or under 5 if that zero is sharp. The strongest peak of energy loss can lie far higher. Over 8 eV ε₁ often grazes zero, so the plasmon can be many eV wide, and another zero could have counted. Its energy hasn't been tested against measurement."], "values": {"unscreened_plasma_energy_of_free_electrons_eV": 3.33, "least_unscreened_plasma_energy_over_polarisations_eV": 3.24, "polarisation_of_plasmon_and_onset": "none, as they are those of the mean ε", "lowest_plasmon_eV": 12.92, "interband_onset_eV": null, "reflectance_percent": {"450 nm": 48, "550 nm": 48, "633 nm": 46, "650 nm": 46}, "permittivity_at_633_nm": {"ε1": 6.2, "ε2": 16}, "dip_in_reflectance": {"wavelength_nm": 660, "reflectance_percent": 46}, "interband_ε2": {"0.5 eV": 78, "0.75 eV": 36, "1 eV": 29, "1.25 eV": 21, "1.5 eV": 17, "2 eV": 17, "3 eV": 14, "5 eV": 8.1}, "colour_CIELAB": {"L*": 75, "a*": -1, "b*": -1, "C*": 2}, "sunlight_absorbed_by_an_opaque_piece_percent": 47, "daylight_through_a_10_nm_film_percent": 25, "width_of_hyperbolic_range_eV": 0.0, "absorption_of_a_small_sphere_in_water_um2_per_um3": {"400 to 700 nm": 13, "700 to 1350 nm": 6.8}, "mean_interband_ε2_from_800_to_2500_nm": 32}, "structure": {"cell": {"a": 9.693, "c": 2.995}, "sites": [["Ca", "4g", 0.1765, 0.6765, 0], ["Ti", "2a", 0, 0, 0], ["Rh", "2c", 0, 0.5, 0.5], ["Rh", "8j", 0.0691, 0.2202, 0.5], ["B", "4g", 0.378, 0.878, 0]], "relaxed_in": "r²SCAN", "starting_structure": "a calculated one from the Alexandria database"}, "ground_state": {"method": "r²SCAN", "program": "dft", "energy_above_hull_meV_per_atom": 18, "magnetic_order": "none"}, "notes_on_the_results": {"notes": ["The free electrons' plasma energy is 3.33 eV (3.2 across c and 3.5 along c). The mean ε₁ first rises through zero at 1.43 eV, but with an ε₂ of 18 that is too damped to count as a plasmon. The lowest zero that is sharp, or has little loss, is the plasmon at 12.92 eV.", "The mean ε₂ of the transitions between bands is already over 1 at 0.3 eV, the lowest energy that is looked at, so no onset is given. A clear window, in which it stays under 1 just above the plasmon, is looked for only where the plasmon lies under 5 eV.", "The absorption of a small sphere of it in water has no strong, clear peak between 0.5 and 5 eV, but rises to 62 μm² per μm³ by 5 eV. The sphere's plasmon needs ε₁ near −3.5 and a small ε₂.", "From 2.92 eV to 3.20 eV, ε₁ is negative for one polarisation and positive for another, and that is the widest of several such stretches. But to count as hyperbolic it has to be larger in size than ε₂ in both, and no such range is 0.05 eV wide. Within that stretch it comes nearest at 3.12 eV, where ε is 2.6 + 14i across c and −0.78 + 14i along c."]}, "run_times": {"this_property": ["r²SCAN single point with independent-particle optics (20 atoms, 256 k-points, 291 bands, k·p interpolation between the k-points): 8.3 min on 4 vCPUs (Intel Xeon)."]}}